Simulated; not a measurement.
{"formula": "LaZn2Al2", "space_group": "I4/mmm", "property": "surface energy and work function", "of": {"face": "(0 0 1)", "termination": "half a plane of La, with Zn at 1.24 Å beneath it as cut"}, "method": {"name": "r²SCAN on a slab", "program": "dft", "known_error": "In our r²SCAN tests, work functions were 0.2 eV too low on average and up to 0.7 (37 faces of 16 crystals), and five elements' mean surface energies within 21% of measurement; compounds' are untested."}, "notes": ["The surface stress is rough: in our test on one face of a metal, it went from 0.8 to 1.9 N/m with the mesh and the thickness.", "The cut leaves half of one plane on each side, and a face that ends in a whole plane can have very different values.", "The cut breaks 22.2 La–Al (3.47 Å), 22.2 La–Zn (3.25 Å) and 5.5 Zn–Zn (2.49 Å) bonds per nm², for the two new faces together.", "The slab is bare and stoichiometric. A learned potential (PET-OMat) chose its cut and starting positions, from which r²SCAN relaxed it. A reconstruction may have been missed, and no other thickness was tried."], "values": {"surface_energy_J_per_m2": 1.58, "work_function_eV": 2.18, "tensile_surface_stress_averaged_over_directions_N_per_m": 0.8, "outer_atoms_move_out_from_slab_middle_A": {"La": -0.29}}, "structure": {"cell": {"a": 4.245, "c": 10.96}, "sites": [["La", "2a", 0, 0, 0], ["Zn", "4e", 0, 0, 0.3866], ["Al", "4d", 0, 0.5, 0.25]], "relaxed_in": "r²SCAN", "starting_structure": "a measured one from the Crystallography Open Database", "slab": {"atoms": 30, "thickness_A": 16.4, "surface_cell": {"a": 6.0, "b": 6.0, "gamma": 90.0}}}, "ground_state": {"method": "r²SCAN", "program": "dft", "energy_above_hull_meV_per_atom": 0, "magnetic_order": "none"}, "notes_on_the_results": {"notes": ["Another cut of this face gives 1.46 J/m², as the mean of its two sides."]}, "run_times": {"this_property": ["The learned potential PET-OMat, first guess at the structure, which DFT may not use (5 atoms): 12 s on 4 vCPUs (Intel Xeon).", "The learned potential PET-OMat, screening and relaxations of candidate slabs, 3 runs (at most 112 atoms): from 28 s (1 face) to 2.2 min (12 faces) on 16 vCPUs, summing to 3.2 min.", "r²SCAN relaxation in a fixed cell (30 atoms, 36 k-points, cell with vacuum, 4 steps): 93 s on 4 vCPUs (Intel Xeon 6975P-C).", "r²SCAN relaxation in a fixed cell, 4 runs (cell with vacuum): from 14 s (15 atoms, 81 k-points, 4 steps) to 50 s (40 atoms, 36 k-points, 5 steps) on 16 vCPUs (AMD EPYC), summing to 2.1 min.", "r²SCAN single point, 6 runs: from 17 s (10 atoms, 972 k-points) to 35 s (40 atoms, 65 k-points, cell with vacuum) on 16 vCPUs (AMD EPYC), summing to 2.7 min.", "r²SCAN single point, 4 runs: from 30 s (5 atoms, 2,025 k-points) to 44 s (5 atoms, 2,873 k-points) on 4 vCPUs (AMD EPYC), summing to 2.4 min.", "Together these used 2.4 vCPU-hours.", "These runs were for 5 cuts of its faces together."]}}